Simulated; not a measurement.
{"formula": "CsRb2TaPo4", "space_group": "I-42m", "property": "electric field gradients and quadrupole couplings", "method": {"name": "r²SCAN+rVV10", "program": "dft", "known_error": "In our tests on 74 crystals, 83 quadrupole couplings of various elements lay typically 10% from the measured ones, and within 25% four times in five, though small ones can be far off."}, "notes": ["The gradients are for atoms at rest. Vzz is the tensor's principal value of largest size. A coupling is the size of eQVzz/h, for the isotope's tabulated quadrupole moment Q (Stone, IAEA, INDC(NDS)-0833, 2021).", "Spin–orbit coupling is left out, which can move the gradients at and beside Ta and Po. In our tests it moved some heavy elements' by next to nothing, and Bi's in Bi₂Se₃ by over half.", "We haven't compared a gradient at Po with measurement, so the known error doesn't cover it.", "The remaining notes are on the crystal's structure and ground state.", "One compound that might be among its lowest competing phases, Ta₂₁Po₁₃ (structure by analogy, space group P6mm, with 136 atoms in its primitive cell), went uncalculated, so the energy above the hull may be too low.", "Nearly all the compounds of Po from which the hull is built are copies of like elements' compounds, so a missing competing phase is likelier than usual.", "Without spin–orbit coupling, the gap in r²SCAN+rVV10 of a compound of Pb, Bi or Po can be far wider than the real one, as it is in PbTe and Bi₂Te₃.", "With spin–orbit coupling a gap in r²SCAN+rVV10 is usually too narrow, so it needn't be nearer the real one than the gap without."], "structure": {"cell": {"a": 8.872, "c": 9.256}, "sites": [["Cs", "2a", 0, 0, 0], ["Rb", "4c", 0, 0.5, 0], ["Ta", "2b", 0, 0, 0.5], ["Po", "8i", 0.1762, 0.1762, 0.3304]], "relaxed_in": "r²SCAN+rVV10", "starting_structure": "a guess, made by putting other elements into another crystal's structure, with its cell estimated from like compounds, by learned potentials and a fit to DFT's volumes"}, "values": {"sites": {"Cs": {"Vzz_1e21_V_per_m2": -8.62, "asymmetry": 0.0, "isotope": "133Cs", "quadrupole_coupling_size_MHz": 0.715, "highest_NQR_line_MHz": 0.153}, "Rb": {"Vzz_1e21_V_per_m2": -4.93, "asymmetry": 0.21, "Vzz_axis": "at right angles to c", "isotope": "87Rb", "quadrupole_coupling_size_MHz": 15.9, "highest_NQR_line_MHz": 8.01}, "Ta": {"Vzz_1e21_V_per_m2": -0.53, "asymmetry": 0.0, "isotope": "181Ta", "quadrupole_coupling_size_MHz": 40.9, "highest_NQR_line_MHz": 8.77}, "Po": {"Vzz_1e21_V_per_m2": 9.69, "asymmetry": 0.03}}}, "ground_state": {"method": "r²SCAN+rVV10", "program": "dft", "energy_above_hull_meV_per_atom": 24, "magnetic_order": "none"}, "run_times": {"this_property": ["r²SCAN+rVV10 single point with electric field gradients (8 atoms, 5×5×5 k-mesh): 37 s on 4 vCPUs (Intel Xeon)."]}}